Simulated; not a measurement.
{"formula": "BaSc2Te4", "space_group": "Pnma", "property": "Bader charges", "method": {"name": "r²SCAN+rVV10, with Bader's analysis of the density", "program": "our DFT code", "known_error": "In our tests on over 100 crystals, our DFT code's and VASP's mean charges of an element differed by 0.01 e in the median, and by about 0.3 e at most, in perchlorates, where our DFT code's match a calculation with all the electrons."}, "notes": ["Sites are numbered by element in the order of the structure's list, and are given only where an element's atoms differ by 0.05 e or more.", "A Bader charge is not an oxidation state: in a salt it's usually smaller, and in an alloy it also counts how the atoms share the space.", "Our own script averages the atoms' charges, and gives any maximum of the density on a bond between two like atoms of a non-metal or metalloid to those atoms.", "The values leave out spin–orbit coupling.", "The remaining notes are on the crystal's structure and ground state.", "Without spin–orbit coupling, a narrow gap in r²SCAN+rVV10 of a compound of Sb, Te, Hg or Tl can be too wide as well as too narrow.", "With spin–orbit coupling a gap in r²SCAN+rVV10 is usually too narrow, so it needn't be nearer the real one than the gap without."], "caution": "The crystal's structure or ground state is in some doubt; see the notes after the results.", "values": {"mean_charges_e": {"Ba": 1.39, "Sc": 1.71, "Te": -1.2}, "charges_of_unlike_sites_e": {"Te1": -1.18, "Te2": -1.23, "Te3": -1.19, "Te4": -1.2}, "mean_basin_volumes_Å3": {"Ba": 27.6, "Sc": 12.0, "Te": 42.8}}, "structure": {"cell": {"a": 13.349, "b": 4.284, "c": 15.595}, "sites": [["Ba", "4c", 0.2374, 0.25, 0.1718], ["Sc", "4c", 0.0561, 0.25, 0.3904], ["Sc", "4c", 0.0804, 0.25, 0.9035], ["Te", "4c", 0.0882, 0.25, 0.5738], ["Te", "4c", 0.297, 0.25, 0.8502], ["Te", "4c", 0.3781, 0.25, 0.5264], ["Te", "4c", 0.4716, 0.25, 0.2845]], "relaxed_in": "r²SCAN+rVV10", "starting_structure": "a calculated one from the Materials Project"}, "ground_state": {"method": "r²SCAN+rVV10", "program": "our DFT code", "energy_above_hull_meV_per_atom": 0, "magnetic_order": "none"}, "notes_on_the_results": {"notes": ["The remaining notes are on the crystal's structure and ground state.", "The ground state's band edges weren't searched for again with spin–orbit coupling, so its gap with that may be too wide."]}, "run_times": {"this_property": ["Our DFT code, r²SCAN+rVV10 single point with Bader charges (28 atoms, 60 k-points): 36 s on 16 vCPUs (AMD EPYC)."]}}